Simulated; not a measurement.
{"formula": "CsHSO4", "space_group": "P2_1/c", "property": "orbital make-up of the electronic states", "method": {"name": "r²SCAN, with Löwdin's projections of the states", "program": "our DFT code", "known_error": "In our tests on 61 crystals, our DFT code and VASP agreed within 0.05 eV on a centre and 1 point on a share nine times in ten, but another choice of orbitals often changes a share by 10 to 60% of itself, and typically moves a centre by 0.1 eV, or by 0.3 for an early metal's d and 0.7 for a metal's p."}, "notes": ["Our DFT code projects the states on free atoms' orbitals, made orthogonal by Löwdin's method, and our own script averages over energy, so counts and shares are approximate.", "A shell's centre is the mean energy of the middle 80% of its filled states, over all its element's atoms, and its marks are the means around their 10% and 90% points. Its count includes its share of the bonds, so a formally empty shell has one too.", "Energies are from the valence-band top, and states are counted down to −12 eV, or −17 for Cs 5p. A shell may have gaps between its marks, so its centre is a mean and needn't be a level. Weight in a distant band can pull a mark far out, and the centre too.", "The shares of the highest filled and the lowest empty state are means over any states that are degenerate with them. Those within 0.3 eV can differ, since a flatter band nearby can outweigh that state.", "The empty d shell of Cs isn't projected on, so the other atoms' shares take in part of that weight.", "These states are calculated without spin–orbit coupling, which would split Cs 5p.", "The remaining notes are on the crystal's structure and ground state.", "The gap in r²SCAN is typically 20 to 30% too narrow, by our tests."], "caution": "Some of these results are doubtful; see the notes after them.", "values": {"filled_shells": {"Cs 5p": {"electrons_per_atom": 6.0, "centre_eV": -5.54, "lower_mark_eV": -6.1, "upper_mark_eV": -4.6}, "H 1s": {"electrons_per_atom": 0.4, "centre_eV": -8.21, "lower_mark_eV": -10.1, "upper_mark_eV": -3.8}, "S 3p": {"electrons_per_atom": 1.3, "centre_eV": -5.9, "lower_mark_eV": -8.8, "upper_mark_eV": -3.3}, "O 2p": {"electrons_per_atom": 4.9, "centre_eV": -2.72, "lower_mark_eV": -7.0, "upper_mark_eV": -0.3}}, "shares_within_0.3_eV_of_the_valence_band_top_percent": {"O 2p": 99, "the rest": 1}, "shares_within_0.3_eV_of_the_conduction_band_bottom_percent": {"O 2p": 4, "H 1s": 4, "the rest": 92}, "shares_of_the_highest_filled_state_percent": {"O 2p": 99, "the rest": 1}, "shares_of_the_lowest_empty_state_percent": {"H 1s": 3, "O 2p": 3, "the rest": 94}}, "structure": {"cell": {"a": 7.634, "b": 8.083, "c": 7.823, "beta": 105.03}, "sites": [["Cs", "4e", 0.2147, 0.1255, 0.1867], ["H", "4e", 0.3562, 0.6486, 0.9892], ["S", "4e", 0.2486, 0.638, 0.2184], ["O", "4e", 0.098, 0.7406, 0.1237], ["O", "4e", 0.1956, 0.0055, 0.8041], ["O", "4e", 0.3408, 0.5616, 0.0767], ["O", "4e", 0.3922, 0.7368, 0.3374]], "relaxed_in": "r²SCAN", "starting_structure": "a calculated one from the Materials Project"}, "ground_state": {"method": "r²SCAN", "program": "our DFT code", "energy_above_hull_meV_per_atom": 0, "magnetic_order": "none"}, "notes_on_the_results": {"notes": ["What a shell has below the lowest energy that is counted, as in the 2s bands of N, O and F, is left out, so its count can be short. That limit may run through a band here, so the marks and centres of H 1s may depend on it.", "The highest energy at which Cs 5p holds most of the states is −5.11 eV, with no empty range between that and the next filled states.", "The rest of the states lies in shells that aren't named, such as most elements' outer s, or in no orbital, as between the atoms. At the conduction-band bottom it is so large that the named shells are a poor description. Most metals' empty p shells aren't projected on, so their neighbours' counts and shares take in part of that weight."]}, "run_times": {"this_property": ["Our DFT code, r²SCAN single point with density of states (28 atoms, 48 k-points, 448-point k-mesh for the density of states): 63 s on 16 vCPUs (AMD EPYC)."]}}